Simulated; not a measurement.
{"fragment": "C2H2", "formula": "C2H2", "covered_by": "N*, 16 in the cell, or 11.8 a nm²", "face": "Mo₃Si(110)", "about": "Part of a network of reactions for the thermal atomic layer deposition of Mo3Si on itself. The slab was cut from the crystal at rev-vdW-DF2's lattice (a = 4.891 Å), and is 6.7 Å thick, with its lowest 44% of atoms held and Si outermost. In rev-vdW-DF2 it had the lowest surface energy of 15 endings of 5 low-index faces that aren't polar, each in its smallest cell, at chemical potentials midway between those of the film's equilibria with its two neighbouring solids. In rev-vdW-DF2's tests of this slab with Cl, CO and an adatom, a finer k-mesh than the energies' moved an energy of adsorption by up to 0.008 eV (0.5%), a wider cell (where the site was the same) by 0.005 eV (0.3%), and more held layers by 0.05 eV (3.1%), where the percentages are of those energies' mean size.", "method": "Plane-wave PAW DFT in our DFT code. rev-vdW-DF2 made the structures and vibrations, from starts that learned potentials proposed, and r²SCAN+rVV10, optB88-vdW and RPBE are single points on those structures. optB88-vdW is close kin to rev-vdW-DF2, so their agreement shows little. RPBE has no dispersion, so it binds large fragments too weakly, to the slab and to each other. A star marks what is adsorbed. Energies are electronic, with no zero-point energy unless they say so. PET-MAD ran with D3 dispersion. The slab is Mo48Si24, with its lowest 32 atoms held, in a cell of 1.35 nm² by 22.5 Å, with a dipole correction. Its k-mesh is 2×2 shifted for structures and 3×3 shifted for energies, which are extrapolated from a Gaussian smearing of 0.2 eV. Each energy had a search for lower electronic states. rev-vdW-DF2's also tested for a magnet, and the other methods have spin only where it found one. In a bond or a structure the slab's atoms are marked (s) and the layer's (l), and z is from the slab's highest atom under the layer alone. Atoms count as bonded within 1.22 times the sum of their covalent radii plus 0.1 Å, and hollows of different stacking aren't told apart. Wavenumbers are with the slab held still, so by the reduced mass the stretch of a bond to one of its atoms is too low, by up to about half where that atom is much the lighter. The layer is held still too, so the stretch of a heavy atom's bond to one of its light atoms can be several times too low. The layer's copies are spectators, and whatever the equation names is added to them. Every structure has that same count, which stay whole on the slab but are arranged anew, and its energy is taken against the layer alone, as its own search arranged it, which needn't be the lowest way. What is added can squeeze the spectators into the rest of a small cell, which can cost more than on a wide face at this coverage. Only a metal atom that is added, bare or in a complex, may bond to spectators, and not if one of its ligands is their like. Any other bond to one counts as another species, and so as another step. Whether such a layer would form, or last at a process's temperature, isn't tested here.", "the_layer_alone_in_rev-vdW-DF2": {"copies_by_their_bonds": {"N to 2 Mo and 2 Si": 7, "N to 2 Mo and 1 Si": 3, "N to 4 Mo": 2, "N to 1 Mo and 1 Si": 2, "N to 3 Mo and 1 Si": 2}, "copies_under_a_slab_atom": 1, "it_rebuilds_the_face": "It moves atoms of the slab by up to about 1.5 Å."}, "known_errors": ["Against 9 binding energies of H, O and small molecules on Ru, Rh and Ir, derived from measurements, the mean absolute error was 0.33 eV (29% of the mean size) in rev-vdW-DF2, 0.49 (43%) in r²SCAN+rVV10, 0.33 (29%) in optB88-vdW and 0.29 (25%) in RPBE. In rev-vdW-DF2, all of them were too strong. RPBE's error is mostly that of NH₃ and two alkanes, which it binds too weakly or not at all. In rev-vdW-DF2, 7 differences between them of over 0.2 eV (0.61 on average) were 25% off, and 100% had the right sign. So rev-vdW-DF2 missed our pass mark (0.2 eV and 25%, with differences under 50% off and 85% right in sign). Trends between faces are barely tested. No measured case had a halogen, a precursor or a large ligand, or was on Mo or a compound.", "That check is of clean faces. Among spectators only two values were checked, water's binding among O on Ru and CO's barrier to burning among O on Rh (with 0.44 of a layer, against the measured 0.5), and the mean absolute error was 0.18 eV (20% of the mean size) in rev-vdW-DF2, 0.33 (37%) in r²SCAN+rVV10, 0.18 (21%) in optB88-vdW and 0.27 (30%) in RPBE. These are too few for a pass.", "A lower arrangement may exist. A fragment that is no step's reactant has seldom had such a start.", "Of 161 random states and tops on covered faces, a search twice as long from another seed found one lower by over 0.1 eV for 29 (18%), by 1.12 eV at most, and only a higher one for 25. It found one for 1 of the 2 that had none.", "In 14 random cases with no spin in the narrower cells, VASP's r²SCAN+rVV10 gave the saddles' heights over their two ends within 0.008 eV of this program's on average (1.0% of their mean size), and 0.04 eV at worst."], "search": "The learned potential PET-MAD relaxed 120 starts, and then 64 changes to the lowest. Some were set aside, as two spectators came within bonding distance (33 starts); it bonded to a spectator (13 starts). Another learned potential relaxed the lowest again. DFT relaxed 3 of the proposed structures.", "reaction": "C2H2(g) → C2H2*", "its_energy_eV": {"covered": {"rev-vdW-DF2": -2.28, "r²SCAN+rVV10": -2.45, "optB88-vdW": -2.35, "RPBE": -1.39, "range": "1.06 eV, 50% of their mean size (0.17 eV without RPBE)", "signs": "agree"}, "clean": {"rev-vdW-DF2": -2.3, "r²SCAN+rVV10": -2.41, "optB88-vdW": -2.2, "RPBE": -1.65}}, "rise_from_the_clean_face_eV": {"rev-vdW-DF2": 0.02, "r²SCAN+rVV10": -0.04, "optB88-vdW": -0.15, "RPBE": 0.25, "range": "0.40 eV, 348% of their mean size (0.17 eV without RPBE)", "signs": "differ, but only by RPBE's"}, "in_rev-vdW-DF2": {"bonded": "C to 1 Si; C to 1 Mo", "bonded_on_the_clean_face": "C to 1 Mo and 1 Si; C to 2 Mo", "bonds_to_the_slab_Å": {"C1–Si(s)": [1.82], "C3–Mo(s)": [2.24]}, "own_bonds_Å": {"C1–H2": 1.09, "C1–C3": 1.36, "C3–H4": 1.1}, "bader_charge_e": -1.05, "bader_charges_e": {"C1": -0.81, "H2": 0.05, "C3": -0.32, "H4": 0.03}, "work_function_eV": {"the_layer_alone": 5.0, "with_it": 4.83}, "to_the_nearest_spectators_Å": ["C3–N(l) 2.56", "C3–N(l) 2.68", "C1–N(l) 3.05"], "structure_Å": "C1 0.00 0.00 1.38; H2 -0.22 0.15 2.44; C3 1.12 0.50 0.79; H4 1.83 1.05 1.41; Si(s) -1.10 -0.65 0.09; Mo(s) 1.81 -0.43 -1.13; N(l) 3.52 0.16 -0.04; N(l) -0.24 -0.31 -1.38; N(l) -2.63 0.15 -0.17"}, "notes_on_the_results": {"doubts": ["C2H2*, with the layer, moves an atom of the slab by about 1.48 Å, so it doesn't simply lie on the face as that was cut."]}, "run_times": ["a search for a fragment's layers with the learned potential PET-MAD (100 atoms): 3,204 s on 16 vCPUs (AMD EPYC).", "anneals by molecular dynamics, and relaxations with a learned potential, and not DFT (88 atoms): 120 s on one shared H100.", "relaxations with a learned potential, and not DFT, 2 runs (88 to 92 atoms): 2 to 3 s each on one shared H100.", "rev-vdW-DF2 relaxation of a slab in our DFT code, 8 runs (88 to 92 atoms): 107 to 419 s each on 16 vCPUs (AMD EPYC, Intel Xeon).", "rev-vdW-DF2 single point on a slab in our DFT code, with a search for lower electronic states, 4 runs (88 to 92 atoms): 44 to 1,224 s each on 16 vCPUs (AMD EPYC, Intel Xeon).", "a search for a fragment's poses with the learned potential PET-MAD (76 atoms): 136 s on 16 vCPUs (AMD EPYC).", "a search for a fragment's poses among spectators with the learned potential PET-MAD (92 atoms): 896 s on 16 vCPUs (AMD EPYC).", "r²SCAN+rVV10 single point on a slab in our DFT code, with a search for lower electronic states, 2 runs (88 to 92 atoms): 208 to 256 s each on 16 vCPUs (AMD EPYC, Intel Xeon).", "optB88-vdW single point on a slab in our DFT code, with a search for lower electronic states, 2 runs (88 to 92 atoms): 60 to 66 s each on 16 vCPUs (AMD EPYC).", "RPBE single point on a slab in our DFT code, with a search for lower electronic states, 2 runs (88 to 92 atoms): 63 to 76 s each on 16 vCPUs (AMD EPYC, Intel Xeon).", "rev-vdW-DF2 force constants of an adsorbate by finite differences in our DFT code (92 atoms): 734 s on 16 vCPUs (Intel Xeon)."]}